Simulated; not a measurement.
{"formula": "La5V2O12", "space_group": "C2", "property": "infrared spectrum", "method": {"name": "PBEsol+U (U = 2.4 eV on V), from the harmonic vibrations at Γ and the Born charges", "program": "dft", "known_error": "In our tests of r²SCAN on 200 measured infrared and Raman lines of 41 crystals, half of the frequencies were within 1.6% and nine in ten within 7%, soft ones worst, but no intensity was compared with a measurement; none of those tests was in PBEsol+U."}, "notes": ["By symmetry, the optical modes are 26A + 28B, seen in both Raman and infrared spectra.", "The lines are at their harmonic, transverse frequencies. Stability away from Γ wasn't calculated. Only some are described one by one, mostly the strongest. Intensities are areas, averaged over directions and for a mole of the formula as it's written. A relative one has the largest as 100. Brackets give the direction of the field that is absorbed. Only the main shares of the kinetic energy are given. A line with no motion named may still stretch bonds.", "The remaining notes are on the crystal's structure and ground state.", "r²SCAN+U can choose the wrong magnetic order, or give one to a crystal that really has none.", "A U can give moments to a compound with one d electron that really has none, as it does the metal SrVO₃, and VO₂, whose ions really pair.", "With a U, an order of the d orbitals can distort a crystal far more than it really does."], "caution": "The crystal's structure or ground state is in some doubt; see the notes after the results.", "values": {"infrared_active_lines": 54, "strongest_line_cm-1": 274, "its_intensity_km_per_mol": 3832, "total_intensity_km_per_mol": 20596, "highest_polar_longitudinal_frequency_cm-1": 751, "lines": [{"frequency_cm-1": 53, "symmetry": "B (⊥ b)", "relative_intensity": 4, "raman_active": true, "kinetic_energy": "La 53%, V 25%, O 21%"}, {"frequency_cm-1": 186, "symmetry": "B (⊥ b)", "relative_intensity": 23, "raman_active": true, "kinetic_energy": "La 51%, O 31%, V 19%"}, {"frequency_cm-1": 211, "symmetry": "B (⊥ b)", "relative_intensity": 29, "raman_active": true, "kinetic_energy": "La 52%, O 37%"}, {"frequency_cm-1": 274, "symmetry": "A (∥ b)", "relative_intensity": 100, "raman_active": true, "kinetic_energy": "O 71%, V 25%"}, {"frequency_cm-1": 289, "symmetry": "B (⊥ b)", "relative_intensity": 22, "raman_active": true, "kinetic_energy": "O 78%"}, {"frequency_cm-1": 305, "symmetry": "B (⊥ b)", "relative_intensity": 37, "raman_active": true, "kinetic_energy": "O 86%"}, {"frequency_cm-1": 381, "symmetry": "B (⊥ b)", "relative_intensity": 27, "raman_active": true, "kinetic_energy": "O 78%, V 20%"}, {"frequency_cm-1": 546, "symmetry": "B (⊥ b)", "relative_intensity": 57, "raman_active": true, "kinetic_energy": "O 70%, V 29%", "motion": "stretches V–O"}, {"frequency_cm-1": 686, "symmetry": "B (⊥ b)", "relative_intensity": 37, "raman_active": true, "kinetic_energy": "O 67%, V 33%", "motion": "stretches V–O"}, {"frequency_cm-1": 738, "symmetry": "A (∥ b)", "relative_intensity": 8, "raman_active": true, "kinetic_energy": "O 89%", "motion": "stretches V–O"}], "all_absorbing_lines_cm-1": [53, 102, 106, 109, 114, 122, 132, 138, 141, 145, 149, 171, 174, 186, 194, 205, 211, 213, 252, 263, 270, 272, 274, 280, 281, 289, 291, 305, 307, 309, 314, 315, 332, 336, 346, 358, 368, 381, 391, 399, 413, 432, 443, 456, 483, 501, 510, 535, 546, 574, 580, 686, 686, 738], "their_relative_intensities": [4, 1, 1, 1, 0, 0, 0, 3, 1, 0, 1, 0, 12, 23, 0, 5, 29, 0, 2, 3, 1, 6, 100, 18, 20, 22, 3, 37, 6, 7, 19, 0, 0, 6, 1, 0, 0, 27, 2, 0, 18, 12, 0, 9, 16, 1, 2, 1, 57, 9, 4, 37, 1, 8]}, "structure": {"cell": {"a": 12.693, "b": 6.089, "c": 7.764, "beta": 107.44}, "sites": [["La", "2a", 0, 0, 0], ["La", "4c", 0.1879, 0.4974, 0.8554], ["La", "4c", 0.1917, 0.4995, 0.3353], ["V", "2b", 0, 0.2006, 0.5], ["V", "2b", 0, 0.7274, 0.5], ["O", "4c", 0.0013, 0.5022, 0.3333], ["O", "4c", 0.0015, 0.0182, 0.672], ["O", "4c", 0.1501, 0.2599, 0.5726], ["O", "4c", 0.1507, 0.7478, 0.573], ["O", "4c", 0.1552, 0.7502, 0.0808], ["O", "4c", 0.1557, 0.2483, 0.0816]], "relaxed_in": "r²SCAN+U (U = 1 eV on V)", "starting_structure": "a calculated one from the Alexandria database"}, "ground_state": {"method": "r²SCAN+U", "program": "dft", "energy_above_hull_meV_per_atom": 26, "magnetic_order": "ferromagnetic", "kind_of_order_is_decided_in_this_method": false}, "notes_on_the_results": {"notes": ["Perturbation theory here doesn't take r²SCAN+U with spin, so the crystal was relaxed again in PBEsol+U, with a U of 2.4 eV on V. These results are for that crystal, and the structure that is given is the one from which it began. The new cell is 2.5% smaller, and its gap on the k-mesh is 1.40 eV.", "The Born charges, as means over directions and each element's atoms, are 4.24 for La, 4.70 for V and −2.55 for O.", "The remaining notes are on the crystal's structure and ground state.", "The crystal's relaxation began in space group C2/m with 19 atoms in the primitive cell, and didn't keep that symmetry.", "The magnetic order is undecided, since the lowest states are too close to rank with confidence.", "The gap depends on the order: in r²SCAN+U and on the same k-points, another state, with opposed spins and no net moment, has a gap that is 0.06 eV wider."]}, "run_times": {"this_property": ["PBEsol+U single point, 4 runs (19 atoms, spin-polarised): from 22 s (3×3×3 k-mesh, light settings) to 76 s (36 k-points) on 4 vCPUs (Intel Xeon), summing to 2.9 min.", "PBEsol+U single point (19 atoms, 144 k-points, spin-polarised): 28 s on 16 vCPUs (AMD EPYC).", "PBEsol+U search for the lowest filling of the orbitals, 2 runs (19 atoms, 15 k-points, spin-polarised, light settings): 13 to 58 s each on 4 vCPUs (Intel Xeon).", "PBEsol+U relaxation (19 atoms, 36 k-points, spin-polarised, 9 steps): 3.0 min on 16 vCPUs (Intel Xeon).", "PBEsol+U single point with band energies, 3 runs (19 atoms, 144 k-points, spin-polarised): from 26 s (bands at 39 k-points) to 71 s (bands at 110 k-points) on 16 vCPUs (AMD EPYC), summing to 2.1 min.", "PBEsol+U DFPT Γ-point phonons, permittivity and Born charges with their ground state (19 atoms, 72 k-points, 288-point k-mesh for the field's response in a reduced basis, spin-polarised): 42 min on 16 vCPUs (AMD EPYC).", "Together these used 13 vCPU-hours."]}}